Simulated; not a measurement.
{"formula": "C20H24CoN14O4", "space_group": "P-1", "property": "Bader charges", "method": {"name": "r²SCAN+rVV10, with Bader's analysis of the density", "program": "our DFT code", "known_error": "In our tests on over 100 crystals, our DFT code's and VASP's mean charges of an element differed by 0.01 e in the median, and by about 0.3 e at most, in perchlorates, where our DFT code's match a calculation with all the electrons."}, "notes": ["Sites are numbered by element in the order of the structure's list, and are given only where an element's atoms differ by 0.05 e or more.", "A Bader charge is not an oxidation state: in a salt it's usually smaller, and in an alloy it also counts how the atoms share the space.", "Our own script averages the atoms' charges, and gives any maximum of the density on a bond between two like atoms of a non-metal or metalloid to those atoms.", "The remaining notes are on the crystal's structure and ground state.", "Without a U, the gap in r²SCAN+rVV10 of a compound with moments on an open d shell can be several times too narrow.", "r²SCAN+rVV10 can choose the wrong magnetic order, or give one to a crystal that really has none."], "caution": "The crystal's structure or ground state is in some doubt; see the notes after the results.", "values": {"mean_charges_e": {"Co": 1.41, "C": 0.34, "O": -1.25, "N": -0.69, "H": 0.27}, "charges_of_unlike_sites_e": {"C1": 1.09, "C2": 1.06, "C3": 0.35, "C4": -0.03, "C5": -0.02, "C6": -0.03, "C7": -0.04, "C8": 1.01, "C9": 0.0, "C10": -0.03, "N1": -1.3, "N2": -0.76, "N3": -0.89, "N4": -0.24, "N5": -0.76, "N6": -0.13, "N7": -0.75, "H1": 0.6, "H2": 0.62, "H3": 0.65, "H4": 0.1, "H5": 0.07, "H6": 0.13, "H7": 0.19, "H8": 0.62, "H9": 0.09, "H10": 0.07, "H11": 0.07, "H12": 0.05}, "mean_basin_volumes_Å3": {"Co": 9.2, "C": 9.6, "O": 17.7, "N": 13.2, "H": 4.8}}, "structure": {"cell": {"a": 7.594, "b": 8.469, "c": 9.864, "alpha": 70.78, "beta": 84.66, "gamma": 77.5}, "sites": [["Co", "1a", 0, 0, 0], ["C", "2i", 0.1007, 0.7754, 0.7928], ["C", "2i", 0.1221, 0.2879, 0.0706], ["C", "2i", 0.2125, 0.4785, 0.1893], ["C", "2i", 0.2382, 0.4696, 0.4427], ["C", "2i", 0.3027, 0.4033, 0.3319], ["C", "2i", 0.3199, 0.4024, 0.5747], ["C", "2i", 0.4486, 0.266, 0.3555], ["C", "2i", 0.4442, 0.7951, 0.2641], ["C", "2i", 0.4684, 0.2672, 0.5977], ["C", "2i", 0.4676, 0.8014, 0.5128], ["O", "2i", 0.0378, 0.1284, 0.5786], ["O", "2i", 0.1318, 0.142, 0.8241], ["N", "2i", -0.006, 0.1964, 0.0915], ["N", "2i", 0.039, 0.673, 0.741], ["N", "2i", 0.1029, 0.3665, 0.1693], ["N", "2i", 0.2505, 0.8953, 0.1016], ["N", "2i", 0.2722, 0.8725, 0.2405], ["N", "2i", 0.4023, 0.8373, 0.0429], ["N", "2i", 0.4726, 0.2267, 0.8569], ["H", "2i", 0.0174, 0.2033, 0.4808], ["H", "2i", 0.0818, 0.88, 0.3751], ["H", "2i", 0.1185, 0.151, 0.7228], ["H", "2i", 0.1246, 0.6015, 0.181], ["H", "2i", 0.1246, 0.5762, 0.4243], ["H", "2i", 0.2132, 0.8341, 0.7447], ["H", "2i", 0.2289, 0.2971, -0.0109], ["H", "2i", 0.2504, 0.1616, 0.8367], ["H", "2i", 0.2712, 0.4575, 0.6591], ["H", "2i", 0.3103, 0.4964, 0.0999], ["H", "2i", 0.3536, 0.9077, 0.4949], ["H", "2i", 0.4949, 0.2115, 0.2698]], "relaxed_in": "r²SCAN+rVV10", "starting_structure": "a measured one from the Crystallography Open Database"}, "ground_state": {"method": "r²SCAN+rVV10", "program": "our DFT code", "energy_above_hull_meV_per_atom": 216, "magnetic_order": "ferromagnetic", "kind_of_order_is_decided_in_this_method": false}, "notes_on_the_results": {"notes": ["The basins leave out 2% of the cell, where the density is under 0.001 electrons per bohr³.", "The remaining notes are on the crystal's structure and ground state.", "Its volume ends 6% smaller than in the measured structure from which it began. The calculation leaves out thermal and zero-point expansion.", "The magnetic order is undecided, since the lowest states are too close to rank with confidence. The spins lie 7.6 Å or more apart and hardly couple, so they would be paramagnetic at all but the lowest temperatures."]}, "run_times": {"this_property": ["Our DFT code, r²SCAN+rVV10 single point with Bader charges (63 atoms, 90 k-points, spin-polarised): 2.4 min on 16 vCPUs (AMD EPYC)."]}}